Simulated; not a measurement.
{"formula": "CdBeSe2", "space_group": "P-4m2", "property": "refractive index and optical absorption", "method": {"name": "r²SCAN by independent particles, moved to HSE06's gap, without excitons, local fields, phonons or spin–orbit coupling", "program": "dft", "known_error": "In our tests on 54 crystals with direct gaps over 1.2 eV, it missed the refractive index measured below the gap by 3% on average, while Abbe numbers were about a quarter too high, and absorption near the edge was often only half the measured."}, "notes": ["The onsets share the error of HSE06's gap. In our tests on 150 semiconductors to which it gave 1 to 4 eV, HSE06 missed the measured gap by 0.3 eV on average, and was up to about 1 eV too narrow in ionic ones.", "The remaining notes are on the crystal's structure and ground state.", "The gap in r²SCAN is typically 20 to 30% too narrow, by our tests."], "caution": "Some of these results are doubtful; see the notes after them.", "values": {"refractive_index_at_long_wavelengths": 2.44, "electronic_permittivity": 5.96, "refractive_index_at_589_nm": 2.6, "refractive_index_at_589_nm_by_polarisation": {"across c": 2.58, "along c": 2.65}, "birefringence_at_long_wavelengths": 0.081, "birefringence_at_589_nm": 0.07, "abbe_number": null, "onset_of_direct_absorption_at_1_per_μm_eV": 2.52, "onset_above_band_gap_eV": 0.05, "onset_of_direct_absorption_at_10_per_μm_eV": 3.71, "direct_absorption_at_589_nm_per_μm": 0, "efficiency_of_an_ideal_solar_cell_0.5_μm_thick_by_direct_absorption_percent": 11.4}, "structure": {"cell": {"a": 3.912, "c": 5.873}, "sites": [["Cd", "1a", 0, 0, 0], ["Be", "1c", 0.5, 0.5, 0.5], ["Se", "2g", 0, 0.5, 0.2974]], "relaxed_in": "r²SCAN", "starting_structure": "a calculated one from the Open Quantum Materials Database"}, "ground_state": {"method": "r²SCAN", "program": "dft", "energy_above_hull_meV_per_atom": 78, "magnetic_order": "none"}, "notes_on_the_results": {"notes": ["Every transition is moved up by 0.43 eV, which makes the least direct gap 2.47 eV, as in HSE06. That is also its band gap.", "The transition across r²SCAN's least direct gap, at Γ, is allowed: its Kane energy 2|p|²/m is 7.20 eV, as a mean over polarisations (11 across c and 0.00 along c). That is summed over the 2 transitions within about 0.03 eV of the lowest.", "Some polarisation reaches 1 per μm at 2.50 eV, and at 3.15 eV all of them do, a spread of 0.65 eV. By axis, it is first reached at 2.50 eV across c and 3.15 eV along c.", "Up to 9 eV, the mean ε₂, smoothed by 0.1 eV, has peaks of 7.0 at 4.7 eV, 11 at 6.0 eV, 11 at 6.6 eV and 9.7 at 7.5 eV.", "The mean index rises by 0.1787 from 656 to 486 nm, for an Abbe number of 9.0, which doesn't count, since the crystal absorbs at or near those wavelengths.", "Sunlight (AM1.5G) offers 6.5 mA/cm² above the band gap of 2.47 eV, of which a film 500 nm thick on a mirror, with no reflection at its front, absorbs 5.7. With only the radiative loss of a perfect absorber with that gap, a film's efficiency would be 11.4%.", "Spin–orbit coupling, which is left out, narrows the least direct gap by 0.13 eV, and may move the onsets by as much."]}, "run_times": {"this_property": ["HSE06 single point with band energies (4 atoms, 108 k-points, bands at 1 k-point): 9 s on 16 vCPUs (AMD EPYC).", "r²SCAN single point with independent-particle optics (4 atoms, 245 k-points, 45 bands, k·p interpolation between the k-points): 23 s on 4 vCPUs (AMD EPYC).", "r²SCAN single point with independent-particle optics (4 atoms, 245 k-points, 1 k-point for the optics, 8 empty bands): 8 s on 4 vCPUs (AMD EPYC).", "Together these used 4.5 vCPU-minutes."]}}